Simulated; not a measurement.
{"formula": "HfNi4Pd", "space_group": "F-43m", "property": "orbital make-up of the electronic states", "method": {"name": "r²SCAN, with Löwdin's projections of the states", "program": "our DFT code", "known_error": "In our tests on 61 crystals, our DFT code and VASP agreed within 0.05 eV on a centre and 1 point on a share nine times in ten, but another choice of orbitals often changes a share by 10 to 60% of itself, and typically moves a centre by 0.1 eV, or by 0.3 for an early metal's d and 0.7 for a metal's p."}, "notes": ["Our DFT code projects the states on free atoms' orbitals, made orthogonal by Löwdin's method, and our own script averages over energy, so counts and shares are approximate.", "A shell's centre is the mean energy of the middle 80% of its filled states, over all its element's atoms, and its marks are the means around their 10% and 90% points. Its count includes its share of the bonds, so a formally empty shell has one too.", "Energies are from the Fermi level, and states are counted down to −12 eV, or −17 for Hf 5d. A shell may have gaps between its marks, so its centre is a mean and needn't be a level. Weight in a distant band can pull a mark far out, and the centre too.", "Densities of states are of both spins, and are converged to about 5%, except beside narrow peaks and in dips. Those at the Fermi level are averaged over about 0.1 eV, so beside a steep edge they take in its tail.", "The rest of the states lies in shells that aren't named, such as most elements' outer s, or in no orbital, as between the atoms. Most metals' empty p shells aren't projected on, so their neighbours' counts and shares take in part of that weight.", "These states are calculated without spin–orbit coupling, which would split Hf 5d."], "caution": "The crystal's structure or ground state is in some doubt; see the notes after the results.", "structure": {"cell": {"a": 6.709}, "sites": [["Hf", "4a", 0, 0, 0], ["Ni", "16e", 0.6243, 0.6243, 0.6243], ["Pd", "4c", 0.25, 0.25, 0.25]], "relaxed_in": "r²SCAN", "starting_structure": "a calculated one from the Open Quantum Materials Database"}, "values": {"filled_shells": {"Hf 5d": {"electrons_per_atom": 3.1, "centre_eV": -2.77, "lower_mark_eV": -5.1, "upper_mark_eV": -0.6}, "Ni 3d": {"electrons_per_atom": 8.8, "centre_eV": -1.92, "lower_mark_eV": -3.8, "upper_mark_eV": -0.5}, "Pd 4d": {"electrons_per_atom": 9.3, "centre_eV": -3.04, "lower_mark_eV": -4.7, "upper_mark_eV": -0.9}}, "states_at_the_fermi_level_per_eV_per_atom": 0.79, "mean_states_per_eV_per_atom_in_ranges_from_the_fermi_level": {"−1.5 to 0 eV": 2.09, "−0.3 to 0 eV": 1.16, "0 to 0.3 eV": 0.54, "0 to 1.5 eV": 0.5}, "shares_at_the_fermi_level_percent": {"Ni 3d": 68, "Hf 5d": 12, "Pd 4d": 8, "the rest": 12}, "states_at_the_fermi_level_per_eV_per_atom_of_its_element": {"Hf 5d": 0.57, "Ni 3d": 0.81, "Pd 4d": 0.37}}, "ground_state": {"method": "r²SCAN", "program": "our DFT code", "energy_above_hull_meV_per_atom": 0, "magnetic_order": "ferromagnetic"}, "notes_on_the_results": {"notes": ["Within 1.5 eV of the Fermi level the density of states, per eV and atom and averaged over about 0.1 eV, is highest (3.29) at −0.95 eV. It stays above half of that from −1.58 to −0.33 eV, which reaches beyond those 1.5 eV. Within 1.5 eV of the Fermi level it is lowest (0.47) at +0.50 eV.", "The remaining notes are on the crystal's structure and ground state.", "DFT often gives a metal weak moments that the real one lacks, so this one's may not be real."]}, "run_times": {"this_property": ["Our DFT code, r²SCAN single point with density of states (6 atoms, 9×9×9 k-mesh, 17×17×17 k-mesh for the density of states, spin-polarised): 1.9 min on 4 vCPUs (AMD EPYC)."]}}